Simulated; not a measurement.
{"formula": "SrGeO4H2", "space_group": "I-42d", "property": "orbital make-up of the electronic states", "method": {"name": "r²SCAN, with Löwdin's projections of the states", "program": "our DFT code", "known_error": "In our tests on 61 crystals, our DFT code and VASP agreed within 0.05 eV on a centre and 1 point on a share nine times in ten, but another choice of orbitals often changes a share by 10 to 60% of itself, and typically moves a centre by 0.1 eV, or by 0.3 for an early metal's d and 0.7 for a metal's p."}, "notes": ["Our DFT code projects the states on free atoms' orbitals, made orthogonal by Löwdin's method, and our own script averages over energy, so counts and shares are approximate.", "A shell's centre is the mean energy of the middle 80% of its filled states, over all its element's atoms, and its marks are the means around their 10% and 90% points. Its count includes its share of the bonds, so a formally empty shell has one too.", "What a shell has below the lowest energy that is counted, as in the 2s bands of N, O and F, is left out, so its count can be short.", "Energies are from the valence-band top, and states are counted down to −12 eV, or −17 for Ge 4s. A shell may have gaps between its marks, so its centre is a mean and needn't be a level. Weight in a distant band can pull a mark far out, and the centre too.", "The shares of the highest filled and the lowest empty state are means over any states that are degenerate with them. Those within 0.3 eV can differ, since a flatter band nearby can outweigh that state.", "The empty d shell of Sr is projected on for the shares, and not for the counts.", "The d shell of Sr is wide enough to take in part of the neighbours' states, so its weight in the filled states can be too high.", "The remaining notes are on the crystal's structure and ground state.", "A real form can lie above another if it is made at high pressure or temperature. DFT can also misrank two forms, as r²SCAN puts rutile above anatase, and hcp Co above bcc.", "The gap in r²SCAN is typically 20 to 30% too narrow, by our tests."], "caution": "Some of these results are doubtful; see the notes after them.", "values": {"filled_shells": {"Ge 4s": {"electrons_per_atom": 0.6, "centre_eV": -6.43, "lower_mark_eV": -7.0, "upper_mark_eV": -4.5}, "Ge 4p": {"electrons_per_atom": 1.0, "centre_eV": -3.27, "lower_mark_eV": -5.4, "upper_mark_eV": -1.8}, "O 2p": {"electrons_per_atom": 5.1, "centre_eV": -1.75, "lower_mark_eV": -5.4, "upper_mark_eV": -0.2}, "H 1s": {"electrons_per_atom": 0.4, "centre_eV": -5.41, "lower_mark_eV": -6.8, "upper_mark_eV": -3.5}}, "shares_within_0.3_eV_of_the_valence_band_top_percent": {"O 2p": 96, "Sr 4d": 2, "the rest": 2}, "shares_within_0.3_eV_of_the_conduction_band_bottom_percent": {"Ge 4s": 16, "O 2p": 11, "H 1s": 5, "Sr 4d": 1, "the rest": 67}, "shares_of_the_highest_filled_state_percent": {"O 2p": 98, "Sr 4d": 1, "the rest": 1}, "shares_of_the_lowest_empty_state_percent": {"Ge 4s": 15, "O 2p": 8, "H 1s": 5, "the rest": 71}}, "structure": {"cell": {"a": 7.329, "c": 6.723}, "sites": [["Sr", "4a", 0, 0, 0], ["Ge", "4b", 0, 0, 0.5], ["O", "16e", 0.0871, 0.172, 0.3438], ["H", "8d", 0.6747, 0.25, 0.125]], "relaxed_in": "r²SCAN", "starting_structure": "a calculated one from the Materials Project"}, "ground_state": {"method": "r²SCAN", "program": "our DFT code", "energy_above_hull_meV_per_atom": 16, "magnetic_order": "none"}, "notes_on_the_results": {"notes": ["The rest of the states lies in shells that aren't named, such as most elements' outer s, or in no orbital, as between the atoms. At the conduction-band bottom it is so large that the named shells are a poor description. Most metals' empty p shells aren't projected on, so their neighbours' counts and shares take in part of that weight.", "The remaining notes are on the crystal's structure and ground state.", "The crystal lies 16 meV per atom above another structure of this formula, one from our own calculations in space group Cc."]}, "run_times": {"this_property": ["Our DFT code, r²SCAN single point with density of states, 2 runs (16 atoms, 5×5×5 k-mesh, 11×11×11 k-mesh for the density of states): 19 to 25 s each on 16 vCPUs (AMD EPYC).", "Of these, the runs added for the analysis of the shells (methods run: r²SCAN) used 5.1 vCPU-minutes.", "Of these, the runs added for the analysis of the band edges (methods run: r²SCAN) used 6.7 vCPU-minutes.", "A calculation may also rest on runs that weren't added for it."]}}